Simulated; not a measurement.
{"formula": "Hf2ZnAl3", "space_group": "R-3m", "property": "Bader charges", "method": {"name": "r²SCAN, with Bader's analysis of the density", "program": "our DFT code", "known_error": "In our tests on over 100 crystals, our DFT code's and VASP's mean charges of an element differed by 0.01 e in the median, and by about 0.3 e at most, in perchlorates, where our DFT code's match a calculation with all the electrons."}, "notes": ["A Bader charge is not an oxidation state: in a salt it's usually smaller, and in an alloy it also counts how the atoms share the space.", "Our own script averages the atoms' charges, and gives any maximum of the density on a bond between two like atoms of a non-metal or metalloid to those atoms.", "Electrons between the atoms, as in an electride, count as an atom's unless the density has a maximum there.", "The values leave out spin–orbit coupling."], "structure": {"cell": {"a": 5.26, "c": 12.603}, "sites": [["Hf", "6c", 0, 0, 0.3756], ["Zn", "3a", 0, 0, 0], ["Al", "9d", 0.5, 0, 0.5]], "relaxed_in": "r²SCAN", "starting_structure": "a calculated one from the Materials Project"}, "values": {"mean_charges_e": {"Hf": 0.95, "Zn": -1.49, "Al": -0.13}, "mean_basin_volumes_Å3": {"Hf": 17.3, "Zn": 19.8, "Al": 15.4}}, "ground_state": {"method": "r²SCAN", "program": "our DFT code", "energy_above_hull_meV_per_atom": 0, "magnetic_order": "none"}, "run_times": {"this_property": ["Our DFT code, r²SCAN single point with Bader charges (6 atoms, 1,024 k-points): 21 s on 4 vCPUs (AMD EPYC)."]}}